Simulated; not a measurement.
{"formula": "Ba3GaSb", "space_group": "C2/m", "property": "Mössbauer parameters", "of": {"nucleus": "121Sb"}, "method": {"name": "r²SCAN+rVV10", "program": "dft", "known_error": "In our tests its isomer shifts missed 16 measured ones by 0.5 mm/s on average, and its quadrupole couplings missed 83 measured ones of various elements, three of them Sb's, by 10% in the median."}, "notes": ["The parameters are for atoms at rest. Velocities are for the γ ray of 37.13 keV. The coupling is eQVzz, for the ground level's tabulated quadrupole moment Q of −543 mb (Stone, IAEA, INDC(NDS)-0833, 2021).", "The hyperfine field rests on the calculated magnetic order, leaves out its orbital and dipolar parts, and isn't given as a value. At Sb in Pd₂MnSb it was 15% too large (Phys. Rev. C 13, OSTI 7362589).", "The isomer shift is against InSb, from the density at the nucleus by a straight line that is fitted to the measured shifts of 16 sites. In our tests that line put InSb itself at +0.47 mm/s, and not at zero. How well it ranks similar crystals hasn't been tested.", "Spin–orbit coupling is left out, which can move the gradients at and beside Sb. In our tests it moved some heavy elements' by next to nothing, and Bi's in Bi₂Se₃ by over half.", "The gradients are those of the magnetic state, whose order, uneven filling of the orbitals or slight distortion can give a site a gradient or an asymmetry that the structure's symmetry forbids."], "caution": "The crystal's structure or ground state is in some doubt; see the notes after the results.", "values": {"sites": {"Sb": {"isomer_shift_mm_per_s": 1.04, "quadrupole_coupling_mm_per_s": -1.71, "Vzz_1e21_V_per_m2": 3.9, "asymmetry": 0.25, "Vzz_axis": "towards a neighbouring Ba", "contact_hyperfine_field_T": null}}}, "structure": {"cell": {"a": 18.238, "b": 4.66, "c": 9.651, "beta": 95.49}, "sites": [["Ba", "4i", 0.0482, 0, 0.1669], ["Ba", "4i", 0.2397, 0, 0.8157], ["Ba", "4i", 0.3937, 0, 0.4387], ["Ga", "4i", 0.215, 0, 0.4409], ["Sb", "4i", 0.3934, 0, 0.0785]], "relaxed_in": "r²SCAN+rVV10", "starting_structure": "a calculated one from the Alexandria database"}, "ground_state": {"method": "r²SCAN+rVV10", "program": "dft", "energy_above_hull_meV_per_atom": 88, "magnetic_order": "ferromagnetic", "kind_of_order_is_decided_in_this_method": false}, "notes_on_the_results": {"notes": ["At Sb the calculation gives a contact hyperfine field of −0.6 T, counted as positive along the crystal's net spin moment.", "By Löwdin's projections, Sb's valence shell holds 1.53 s and 3.92 p electrons, of which the p orbital along the axis of Vzz holds 1.31 electrons, and the two across it 1.30 each on average. These counts move charge from anions to cations, so they compare only between sites with like neighbours, and to about 0.03 electron. In our tests an imbalance of under 0.2 electron followed the gradient poorly. In a few test crystals an s electron was worth about −19 mm/s of shift, and a p electron +1.", "The remaining notes are on the crystal's structure and ground state.", "The crystal's relaxation began in space group P-1 with 10 atoms in the primitive cell, and ended within 0.03 Å of the higher symmetry of space group C2/m.", "The magnetic order is undecided, since a rougher run with opposed spins, which are slight within the atomic spheres, ended near or below parallel spins and wasn't followed up. DFT often gives a metal weak moments that the real one lacks, so this one's may not be real."]}, "run_times": {"this_property": ["r²SCAN+rVV10 single point with electric field gradients, 2 runs (10 atoms, spin-polarised): 4.3 min (504 k-points) and 5.9 min (1,008 k-points) on 16 vCPUs.", "r²SCAN+rVV10 single point (10 atoms, 288 k-points, spin-polarised): 2.3 min on 16 vCPUs (AMD EPYC).", "Together these used 3.3 vCPU-hours."]}}